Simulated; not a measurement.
{"formula": "Y6RhIr5", "space_group": "Cmmm", "property": "Bader charges", "method": {"name": "r²SCAN, with Bader's analysis of the density", "program": "our DFT code", "known_error": "In our tests on over 100 crystals, our DFT code's and VASP's mean charges of an element differed by 0.01 e in the median, and by about 0.3 e at most, in perchlorates, where our DFT code's match a calculation with all the electrons."}, "notes": ["Sites are numbered by element in the order of the structure's list, and are given only where an element's atoms differ by 0.05 e or more.", "A Bader charge is not an oxidation state: in a salt it's usually smaller, and in an alloy it also counts how the atoms share the space.", "Our own script averages the atoms' charges, and gives any maximum of the density on a bond between two like atoms of a non-metal or metalloid to those atoms.", "Electrons between the atoms, as in an electride, count as an atom's unless the density has a maximum there.", "The values leave out spin–orbit coupling."], "caution": "The crystal's structure or ground state is in some doubt; see the notes after the results.", "values": {"mean_charges_e": {"Y": 1.68, "Rh": -1.34, "Ir": -1.75}, "charges_of_unlike_sites_e": {"Ir1": -1.78, "Ir2": -1.79, "Ir3": -1.69}, "mean_basin_volumes_Å3": {"Y": 13.8, "Rh": 23.8, "Ir": 26.6}}, "structure": {"cell": {"a": 4.818, "b": 14.461, "c": 6.87}, "sites": [["Y", "4k", 0, 0, 0.2505], ["Y", "8n", 0, 0.3331, 0.2499], ["Rh", "2b", 0.5, 0, 0], ["Ir", "2c", 0.5, 0, 0.5], ["Ir", "4i", 0, 0.1659, 0], ["Ir", "4j", 0, 0.1669, 0.5]], "relaxed_in": "r²SCAN", "starting_structure": "a calculated one from the Alexandria database"}, "ground_state": {"method": "r²SCAN", "program": "our DFT code", "energy_above_hull_meV_per_atom": 1, "magnetic_order": "antiferromagnetic", "kind_of_order_is_decided_in_this_method": false}, "notes_on_the_results": {"notes": ["The remaining notes are on the crystal's structure and ground state.", "The magnetic order is undecided, since the lowest states are too close to rank with confidence. DFT often gives a metal weak moments that the real one lacks, so this one's may not be real.", "In its magnetic order, a distortion strains the crystal by up to 0.5%, which is averaged out in the structure that is given."]}, "run_times": {"this_property": ["Our DFT code, r²SCAN single point with Bader charges (24 atoms, 210 k-points, spin-polarised): 2.1 min on 16 vCPUs (AMD EPYC)."]}}